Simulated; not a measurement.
{"formula": "Nb4In2CN", "space_group": "P-3m1", "property": "optical response and colour of a metal", "method": {"name": "r²SCAN", "program": "dft", "known_error": "In our tests on 21 metals, its reflectance near 633 nm missed the measured one by 4 percentage points in the median, but by 19 to 28 in copper, TiN and AuAl₂, and in an earlier test by 38 in VN."}, "notes": ["The spectrum is that of independent particles, without local fields or spin–orbit coupling. The free electrons' damping isn't calculated, but taken as 0.1 eV. The transitions between bands are smeared by 0.1 eV, and their lifetimes, which would smooth peaks and dips, are left out.", "A reflectance is a flat surface's at normal incidence, and the colour is that of its mirror reflection in daylight. They and ε are means over polarisations. The film is free-standing and has that mean ε, and the sunlight is AM1.5G. The sphere is far smaller than the wavelength, and a value for a range is a mean over photon energy. The dip is the lowest clear local minimum from 390 to 750 nm, and its place is only rough.", "The lowest plasmon is taken as the first energy at which ε₁ rises through zero with an ε₂ under 2, or under 5 if that zero is sharp. The strongest peak of energy loss can lie far higher. Over 8 eV ε₁ often grazes zero, so the plasmon can be many eV wide, and another zero could have counted. Its energy hasn't been tested against measurement."], "values": {"unscreened_plasma_energy_of_free_electrons_eV": 4.35, "least_unscreened_plasma_energy_over_polarisations_eV": 2.59, "polarisation_of_plasmon_and_onset": "across c", "lowest_plasmon_eV": 16.93, "interband_onset_eV": null, "reflectance_percent": {"450 nm": 50, "550 nm": 47, "633 nm": 48, "650 nm": 48}, "permittivity_at_633_nm": {"ε1": 5.6, "ε2": 18}, "dip_in_reflectance": {"wavelength_nm": 560, "reflectance_percent": 47}, "interband_ε2": {"0.5 eV": 72, "0.75 eV": 41, "1 eV": 29, "1.25 eV": 23, "1.5 eV": 18, "2 eV": 18, "3 eV": 18, "5 eV": 12}, "colour_CIELAB": {"L*": 75, "a*": 1, "b*": -2, "C*": 3}, "sunlight_absorbed_by_an_opaque_piece_percent": 44, "daylight_through_a_10_nm_film_percent": 25, "width_of_hyperbolic_range_eV": 0.0, "absorption_of_a_small_sphere_in_water_um2_per_um3": {"400 to 700 nm": 12, "700 to 1350 nm": 6.1}, "mean_interband_ε2_from_800_to_2500_nm": 34}, "structure": {"cell": {"a": 3.182, "c": 14.323}, "sites": [["Nb", "2d", "1/3", "2/3", 0.0832], ["Nb", "2d", "1/3", "2/3", 0.4197], ["In", "2d", "1/3", "2/3", 0.7484], ["C", "1a", 0, 0, 0], ["N", "1b", 0, 0, 0.5]], "relaxed_in": "r²SCAN", "starting_structure": "a calculated one from the Open Quantum Materials Database"}, "ground_state": {"method": "r²SCAN", "program": "dft", "energy_above_hull_meV_per_atom": 61, "magnetic_order": "none"}, "notes_on_the_results": {"notes": ["The free electrons' plasma energy is 4.35 eV (5.0 across c and 2.6 along c). The plasmon is given for light polarised across c, where the crystal conducts best. That polarisation's ε₁ first rises through zero at 1.78 eV, but with an ε₂ of 15 that is too damped to count as a plasmon. The lowest zero that is sharp, or has little loss, is the plasmon at 16.93 eV.", "For light polarised across c, the ε₂ of the transitions between bands is already over 1 at 0.3 eV, the lowest energy that is looked at, so no onset is given. A clear window, in which it stays under 1 just above the plasmon, is looked for only where the plasmon lies under 5 eV.", "At 633 nm, depending on the polarisation, it reflects 47% across c and 51% along c, a contrast of 5 points by the unrounded values.", "The absorption of a small sphere of it in water has no strong, clear peak between 0.5 and 5 eV, but rises to 38 μm² per μm³ by 5 eV. The sphere's plasmon needs ε₁ near −3.5 and a small ε₂.", "From 0.97 eV to 1.78 eV, ε₁ is negative for one polarisation and positive for another, and that is the widest of several such stretches. But to count as hyperbolic it has to be larger in size than ε₂ in both, and no such range is 0.05 eV wide. Within that stretch it comes nearest at 1.43 eV, where ε is −7.2 + 19i across c and 7.4 + 20i along c."]}, "run_times": {"this_property": ["r²SCAN single point with independent-particle optics (8 atoms, 576 k-points, 105 bands, k·p interpolation between the k-points): 56 s on 4 vCPUs (AMD EPYC)."]}}